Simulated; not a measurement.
{"layers_of": "O", "formula": "O", "series": "Only the coverage changes.", "face": "C54-TiSi₂(111)", "about": "Part of a network of reactions for the thermal atomic layer deposition of TiSi2 on itself. The slab was cut from the crystal at rev-vdW-DF2's lattice (a = 4.805, b = 8.267, c = 8.541 Å), and is 6.9 Å thick, with its lowest 42% of atoms held and Si outermost. In rev-vdW-DF2 it had the lowest surface energy of 26 endings of 9 low-index faces that aren't polar, each in its smallest cell, at chemical potentials midway between those of the film's equilibria with its two neighbouring solids. In rev-vdW-DF2's tests of this slab with Cl, CO and an adatom, a finer k-mesh than the energies' moved an energy of adsorption by up to 0.01 eV (1.1%), a wider cell (where the site was the same) by 0.006 eV (0.5%), and more held layers by 0.04 eV (3.5%), where the percentages are of those energies' mean size. The film is taken to be this form of the crystal, though it may grow in another, or be amorphous.", "method": "Plane-wave PAW DFT in our DFT code. rev-vdW-DF2 made the structures and vibrations, from starts that learned potentials proposed, and r²SCAN+rVV10, optB88-vdW and RPBE are single points on those structures. optB88-vdW is close kin to rev-vdW-DF2, so their agreement shows little. RPBE has no dispersion, so it binds large fragments too weakly, to the slab and to each other. A star marks what is adsorbed. Energies are electronic, with no zero-point energy unless they say so. PET-MAD ran with D3 dispersion. The slab is Ti24Si48, with its lowest 30 atoms held, in a cell of 1.36 nm² by 22.5 Å, with a dipole correction. Its k-mesh is 2×2 shifted for structures and 3×3 for energies, which are extrapolated from a Gaussian smearing of 0.2 eV. Each energy had a search for lower electronic states. rev-vdW-DF2's also tested for a magnet, and the other methods have spin only where it found one. Each layer is the lowest that was found with every copy whole and touching the slab, and with no atom of the slab over about 1.8 Å from its site. It has to repeat with the cell, so an order that doesn't fit is missed. Copies may not come within bonding distance, of about 1.25 single bonds, except by metal, Si or B atoms, or as bare P. Nothing here tests a layer against breaking up, or against a compound of the film.", "known_errors": ["Against 9 binding energies of H, O and small molecules on Ru, Rh and Ir, derived from measurements, the mean absolute error was 0.33 eV (29% of the mean size) in rev-vdW-DF2, 0.49 (43%) in r²SCAN+rVV10, 0.33 (29%) in optB88-vdW and 0.29 (25%) in RPBE. In rev-vdW-DF2, all of them were too strong. RPBE's error is mostly that of NH₃ and two alkanes, which it binds too weakly or not at all. In rev-vdW-DF2, 7 differences between them of over 0.2 eV (0.61 on average) were 25% off, and 100% had the right sign. So rev-vdW-DF2 missed our pass mark (0.2 eV and 25%, with differences under 50% off and 85% right in sign). Trends between faces are barely tested. No measured case had a halogen, a precursor or a large ligand, or was on Mo or a compound.", "Against the 7 densest layers seen in vacuum on Ru and Rh, the mean absolute error was 0.10 of a layer (17% of the mean size) in rev-vdW-DF2, 0.14 (23%) in r²SCAN+rVV10, 0.10 (17%) in optB88-vdW and 0.08 (14%) in RPBE. Ours end where one more molecule binds by under 30 kT, partly at assumed temperatures, and Cl's and Br's were 56% and 31% too dense in rev-vdW-DF2, though slow sticking may limit the measured ones. Against 2 measured falls of binding with coverage on Ru, the mean absolute error was 0.18 eV (41% of the mean size) in rev-vdW-DF2, 0.15 (34%) in r²SCAN+rVV10, 0.18 (40%) in optB88-vdW and 0.07 (16%) in RPBE. So rev-vdW-DF2 met our pass mark (20% in the layers, and 0.2 eV and 50% in the falls). No measured case was of a large ligand, or on Mo or a compound.", "For 42 random fragments and faces, a search twice as long from another seed differed by 0.010 eV a copy on average over 216 counts (4% of their mean change with coverage), and 0.24 at worst, where no atom of the slab had moved by over 0.8 Å. Where one had, it was 0.037 eV a copy on average over 69 counts (11% of their mean change with coverage), and 0.23 at worst.", "In 54 random cases with no spin in the narrower cells, VASP's r²SCAN+rVV10 gave the changes in a copy's mean energy with coverage within 0.011 eV of this program's on average (2.4% of their mean size), and 0.05 eV at worst."], "search": "At each count the learned potential PET-MAD began 48 to 112 relaxations, of ordered and random arrangements and of changes to the lowest. Another learned potential also ranked the lowest, with short anneals. DFT relaxed up to 4 of each count, and a lower one may exist.", "reaction": "½ O2(g) → O*", "how_to_read": "A further copy's energy is the mean for those added since the row before. Structures have z from the clean slab's highest atom. Only the last listed copy vibrates, with everything else still, and it needn't be a typical one.", "clean_face_in_rev-vdW-DF2": {"sides_Å": [[11.89, 0.0], [-3.26, 11.46]], "repeats_of_its_smallest_cell": 6, "work_function_eV": 4.68, "highest_atoms_Å": "Si 5.89 2.70 -2.36; Si -0.05 2.70 -2.36; Si 8.77 6.52 -2.36; Si 2.82 6.52 -2.36; Si 5.70 10.34 -2.36; Si -0.24 10.34 -2.36; Ti 1.99 1.18 -1.77; Ti 7.94 1.18 -1.77; Ti 4.87 5.00 -1.77; Ti -1.08 5.00 -1.77; Ti 1.80 8.82 -1.77; Ti 7.74 8.82 -1.77; Ti 4.92 0.45 -1.00; Ti 10.87 0.45 -1.00; Ti 7.80 4.27 -1.00; Ti 1.86 4.27 -1.00; Ti 4.73 8.09 -1.00; Ti -1.21 8.09 -1.00; Si 3.81 2.75 -0.64; Si 9.75 2.75 -0.64; Si 6.68 6.57 -0.64; Si 0.74 6.57 -0.64; Si 3.61 10.39 -0.64; Si -2.33 10.39 -0.64; Si 6.14 2.61 0.00; Si 0.20 2.61 0.00; Si 9.02 6.43 0.00; Si 3.07 6.43 0.00; Si 5.95 10.25 0.00; Si 0.01 10.25 0.00"}, "layers": [{"copies": 1, "per_nm²": 0.7, "each_further_copy_eV": {"rev-vdW-DF2": -3.53, "r²SCAN+rVV10": -3.6, "optB88-vdW": -3.6, "RPBE": -3.1, "range": "0.50 eV, 14% of their mean size (0.07 eV without RPBE)", "signs": "agree"}, "in_rev-vdW-DF2": {"copies_by_their_bonds": {"O to 1 Si and 1 Ti": 1}, "bonds_to_the_slab_Å": {"O–Si": "1.64", "O–Ti": "1.92"}, "mean_bader_charge_e": -1.41, "work_function_eV": 4.75, "largest_move_of_a_slab_atom_Å": 0.47, "the_last_copy's_wavenumbers_cm-1": "163 436 664", "structure_Å": "O -2.01 7.31 0.79"}}, {"copies": 3, "per_nm²": 2.2, "mean_of_all_copies_eV": {"rev-vdW-DF2": -3.6, "r²SCAN+rVV10": -3.66, "optB88-vdW": -3.67, "RPBE": -3.13}, "in_rev-vdW-DF2": {"copies_by_their_bonds": {"O to 1 Si and 1 Ti": 2, "O to 2 Si and 1 Ti": 1}, "bonds_to_the_slab_Å": {"O–Si": "1.64 to 1.83", "O–Ti": "1.90 to 2.16"}, "to_the_nearest_other_copy_Å": "2.70 to 4.29", "mean_bader_charge_e": -1.46, "work_function_eV": 4.86, "largest_move_of_a_slab_atom_Å": 0.9, "the_last_copy_is_bonded": "O to 1 Si and 1 Ti", "the_last_copy's_wavenumbers_cm-1": "159 431 666", "structure_Å": "O 6.99 11.18 0.80; O 4.89 9.51 0.53; O 0.91 11.09 0.80"}}, {"copies": 6, "per_nm²": 4.4, "mean_of_all_copies_eV": {"rev-vdW-DF2": -3.65, "r²SCAN+rVV10": -3.74, "optB88-vdW": -3.74, "RPBE": -3.12}, "in_rev-vdW-DF2": {"copies_by_their_bonds": {"O to 1 Si and 2 Ti": 2, "O to 2 Si and 1 Ti": 2, "O to 1 Si and 1 Ti": 2}, "bonds_to_the_slab_Å": {"O–Si": "1.63 to 1.76", "O–Ti": "1.91 to 2.23"}, "to_the_nearest_other_copy_Å": "2.69 to 2.77", "mean_bader_charge_e": -1.48, "work_function_eV": 4.92, "largest_move_of_a_slab_atom_Å": 0.88, "the_last_copy_is_bonded": "O to 1 Si and 1 Ti", "the_last_copy's_wavenumbers_cm-1": "202 463 680", "structure_Å": "O 9.80 4.16 -0.17; O 11.07 1.82 0.59; O 7.13 3.62 0.78; O 3.86 4.16 -0.17; O 5.13 1.82 0.58; O 1.19 3.62 0.78"}}, {"copies": 9, "per_nm²": 6.6, "mean_of_all_copies_eV": {"rev-vdW-DF2": -3.76, "r²SCAN+rVV10": -3.87, "optB88-vdW": -3.85, "RPBE": -3.26}, "in_rev-vdW-DF2": {"copies_by_their_bonds": {"O to 2 Si and 1 Ti": 3, "O to 1 Si and 1 Ti": 3, "O to 1 Si and 2 Ti": 2, "O to 2 Si": 1}, "bonds_to_the_slab_Å": {"O–Si": "1.63 to 1.78", "O–Ti": "1.89 to 2.31"}, "to_the_nearest_other_copy_Å": "2.54 to 2.72", "mean_bader_charge_e": -1.49, "work_function_eV": 5.27, "largest_move_of_a_slab_atom_Å": 1.39, "the_last_copy_is_bonded": "O to 2 Si", "the_last_copy's_wavenumbers_cm-1": "243 612 633", "structure_Å": "O 11.02 1.77 0.47; O 7.33 3.54 0.81; O 1.28 3.32 0.84; O 5.16 2.01 0.56; O 3.80 4.23 -0.21; O -0.72 9.46 0.61; O 1.36 10.99 0.86; O 8.89 9.95 -0.41; O 1.33 0.44 1.27"}}, {"copies": 12, "per_nm²": 8.8, "mean_of_all_copies_eV": {"rev-vdW-DF2": -3.7, "r²SCAN+rVV10": -3.81, "optB88-vdW": -3.8, "RPBE": -3.2}, "in_rev-vdW-DF2": {"copies_by_their_bonds": {"O to 2 Si and 1 Ti": 4, "O to 1 Si and 1 Ti": 3, "O to 1 Si and 2 Ti": 3, "O to 2 Si": 1, "O to 2 Si and 2 Ti": 1}, "bonds_to_the_slab_Å": {"O–Si": "1.63 to 1.79", "O–Ti": "1.90 to 2.39"}, "to_the_nearest_other_copy_Å": "2.51 to 3.07", "mean_bader_charge_e": -1.5, "work_function_eV": 5.34, "largest_move_of_a_slab_atom_Å": 1.49, "the_last_copy_is_bonded": "O to 1 Si and 2 Ti", "the_last_copy's_wavenumbers_cm-1": "296 395 587", "structure_Å": "O 11.03 1.89 0.45; O 7.42 3.42 0.85; O 1.33 3.33 0.85; O 5.28 1.91 0.56; O 3.85 4.21 -0.16; O -0.80 9.43 0.57; O 1.27 10.99 0.82; O 8.73 9.99 -0.36; O 1.26 0.44 1.25; O 4.45 10.01 0.50; O 9.92 4.36 -0.03; O 6.63 7.94 -0.10"}}, {"copies": 15, "per_nm²": 11.0, "mean_of_all_copies_eV": {"rev-vdW-DF2": -3.69, "r²SCAN+rVV10": -3.79, "optB88-vdW": -3.78, "RPBE": -3.19}, "in_rev-vdW-DF2": {"copies_by_their_bonds": {"O to 2 Si and 1 Ti": 5, "O to 1 Si and 1 Ti": 5, "O to 2 Si": 2, "O to 2 Si and 2 Ti": 1, "O to 1 Si and 2 Ti": 1, "O to 1 Si and 3 Ti": 1}, "bonds_to_the_slab_Å": {"O–Si": "1.62 to 1.79", "O–Ti": "1.85 to 2.33"}, "to_the_nearest_other_copy_Å": "2.48 to 2.85", "copies_under_a_slab_atom": 1, "mean_bader_charge_e": -1.5, "work_function_eV": 5.5, "largest_move_of_a_slab_atom_Å": 1.62, "the_last_copy_is_bonded": "O to 2 Si and 1 Ti", "the_last_copy's_wavenumbers_cm-1": "366 486 563", "structure_Å": "O 10.86 1.81 0.45; O -1.80 7.36 0.79; O 7.24 3.09 0.93; O 1.07 3.38 0.88; O 8.10 0.59 1.55; O 0.76 7.97 -0.11; O 6.69 7.99 -0.20; O 1.12 0.52 1.30; O -0.65 9.86 0.66; O 5.48 1.01 0.84; O 9.00 9.87 -0.49; O 4.65 4.23 0.22; O 3.96 6.92 0.81; O 4.59 9.68 0.46; O 8.01 5.68 0.42"}}, {"copies": 18, "per_nm²": 13.2, "mean_of_all_copies_eV": {"rev-vdW-DF2": -3.78, "r²SCAN+rVV10": -3.92, "optB88-vdW": -3.88, "RPBE": -3.27}, "in_rev-vdW-DF2": {"copies_by_their_bonds": {"O to 2 Si and 1 Ti": 6, "O to 1 Si and 1 Ti": 4, "O to 2 Si": 3, "O to 1 Si and 2 Ti": 2, "O to 1 Si and 3 Ti": 2, "O to 2 Si and 2 Ti": 1}, "bonds_to_the_slab_Å": {"O–Si": "1.61 to 1.77", "O–Ti": "1.87 to 2.39"}, "to_the_nearest_other_copy_Å": "2.43 to 2.72", "copies_under_a_slab_atom": 2, "mean_bader_charge_e": -1.51, "work_function_eV": 5.61, "largest_move_of_a_slab_atom_Å": 1.5, "the_last_copy_is_bonded": "O to 1 Si and 3 Ti", "the_last_copy's_wavenumbers_cm-1": "341 381 580", "structure_Å": "O -0.74 9.68 0.62; O 7.88 5.94 0.54; O 9.97 4.73 0.04; O 0.87 8.00 -0.08; O 8.89 9.73 -0.52; O 6.60 8.05 -0.27; O 1.98 5.57 0.34; O 1.01 0.33 1.18; O 1.19 3.14 0.95; O 7.48 3.36 0.92; O 6.75 10.78 0.88; O 10.82 1.80 0.34; O 4.01 7.11 0.91; O 4.31 9.77 0.51; O 4.11 4.21 1.22; O 5.40 1.84 0.64; O 7.71 0.75 1.70; O 3.30 2.09 -0.54"}}, {"copies": 21, "per_nm²": 15.4, "mean_of_all_copies_eV": {"rev-vdW-DF2": -3.85, "r²SCAN+rVV10": -4.02, "optB88-vdW": -3.94, "RPBE": -3.34}, "in_rev-vdW-DF2": {"copies_by_their_bonds": {"O to 2 Si and 1 Ti": 7, "O to 2 Si": 5, "O to 1 Si and 1 Ti": 4, "O to 1 Si and 2 Ti": 3, "O to 2 Si and 2 Ti": 1, "O to 1 Si and 3 Ti": 1}, "bonds_to_the_slab_Å": {"O–Si": "1.59 to 1.83", "O–Ti": "1.89 to 2.46"}, "to_the_nearest_other_copy_Å": "2.41 to 2.74", "copies_under_a_slab_atom": 1, "mean_bader_charge_e": -1.53, "work_function_eV": 6.01, "largest_move_of_a_slab_atom_Å": 1.5, "the_last_copy_is_bonded": "O to 1 Si and 2 Ti", "the_last_copy's_wavenumbers_cm-1": "352 454 664", "structure_Å": "O 2.46 5.84 0.68; O 4.17 3.95 1.33; O 4.49 9.75 0.47; O 7.38 3.38 0.87; O 1.14 7.98 1.19; O 6.89 10.89 0.69; O 5.43 1.75 0.62; O 1.33 3.28 0.76; O 0.37 5.68 -0.57; O -1.68 7.17 0.66; O 9.81 4.42 -0.02; O 3.32 1.91 -0.55; O 9.00 9.70 -0.53; O 1.94 10.62 0.54; O 7.82 0.75 1.64; O -0.66 9.80 0.66; O 10.88 2.01 0.51; O 1.10 0.47 1.18; O 7.79 5.88 0.77; O 5.11 6.54 1.14; O 6.67 7.92 -0.39"}}, {"copies": 24, "per_nm²": 17.6, "mean_of_all_copies_eV": {"rev-vdW-DF2": -3.91, "r²SCAN+rVV10": -4.06, "optB88-vdW": -4.04, "RPBE": -3.39}, "in_rev-vdW-DF2": {"copies_by_their_bonds": {"O to 2 Si": 11, "O to 1 Si and 2 Ti": 6, "O to 2 Si and 1 Ti": 3, "O to 2 Si and 2 Ti": 3, "O to 1 Si and 3 Ti": 1}, "bonds_to_the_slab_Å": {"O–Si": "1.64 to 1.90", "O–Ti": "1.93 to 2.50"}, "to_the_nearest_other_copy_Å": "2.44 to 2.71", "copies_under_a_slab_atom": 10, "mean_bader_charge_e": -1.57, "work_function_eV": 5.03, "largest_move_of_a_slab_atom_Å": 1.66, "the_last_copy_is_bonded": "O to 2 Si", "the_last_copy's_wavenumbers_cm-1": "340 531 721", "structure_Å": "O 3.43 4.30 0.27; O 9.52 3.99 -0.18; O 5.21 2.57 1.42; O 8.25 2.38 1.61; O 1.89 6.28 1.39; O -2.73 9.74 -0.73; O 3.49 1.67 -0.36; O 9.53 1.38 -0.40; O 3.30 9.30 -0.38; O 4.92 10.35 1.36; O 6.59 0.62 0.17; O -0.85 6.76 1.87; O 7.59 10.61 1.00; O 2.26 2.41 1.77; O 0.14 5.49 -0.32; O -0.70 2.51 1.37; O 0.59 8.23 0.09; O 2.01 10.19 1.64; O -0.77 10.34 1.03; O 0.80 0.59 0.30; O 6.14 8.11 0.78; O 6.27 5.68 -0.45; O 8.31 6.55 1.06; O 9.26 8.91 1.84"}}, {"copies": 25, "per_nm²": 18.4, "mean_of_all_copies_eV": {"rev-vdW-DF2": -3.6, "r²SCAN+rVV10": -3.75, "optB88-vdW": -3.71, "RPBE": -3.07}, "in_rev-vdW-DF2": {"copies_by_their_bonds": {"O to 1 Si and 2 Ti": 8, "O to 2 Si and 1 Ti": 5, "O to 2 Si": 5, "O to 2 Si and 2 Ti": 3, "O to 1 Si": 2, "O to 1 Si and 1 Ti": 2}, "bonds_to_the_slab_Å": {"O–Si": "1.52 to 1.90", "O–Ti": "1.93 to 2.43"}, "to_the_nearest_other_copy_Å": "2.27 to 2.78", "copies_under_a_slab_atom": 11, "mean_bader_charge_e": -1.52, "work_function_eV": 6.65, "largest_move_of_a_slab_atom_Å": 1.74, "the_last_copy_is_bonded": "O to 1 Si and 2 Ti", "the_last_copy's_wavenumbers_cm-1": "316 478 747", "structure_Å": "O 5.63 11.28 -0.91; O 10.99 2.28 0.60; O 6.31 9.12 0.12; O 0.84 0.45 -0.16; O 4.69 10.55 1.56; O 9.15 9.24 -0.22; O 6.47 0.85 0.01; O -0.58 10.33 1.05; O -0.16 3.94 2.70; O 6.70 7.28 -1.15; O 1.84 2.96 1.00; O 9.48 4.42 0.19; O 3.88 8.02 1.16; O 7.25 3.37 0.83; O 0.17 4.45 -0.07; O 7.63 6.33 1.14; O -1.58 6.94 0.71; O 4.90 6.20 0.01; O 4.05 5.44 2.49; O 2.06 9.89 1.75; O 4.74 2.44 1.45; O 0.69 8.30 0.04; O 3.68 3.96 -0.41; O 2.18 6.09 0.57; O 3.33 1.36 -0.40"}}], "denser_layers": "The search stopped once further copies bound over 3.5 eV more weakly than a lone one on PET-MAD. ", "unevenness": "In rev-vdW-DF2 these counts lie above patches of a thinner and a denser layer: 3 (0.92 eV a cell), 6 (1.55 eV a cell), 9 (1.36 eV a cell), 12 (2.44 eV a cell), 15 (3.29 eV a cell), 18 (2.23 eV a cell), 21 (1.23 eV a cell). Either the copies gather into islands, or the denser layer rebuilds the face, or the cell or the search missed a lower arrangement.", "lower_structures": ["In rev-vdW-DF2, with 25 in the cell, a start in which one of the slab's atoms left its site ended 3.31 eV a cell lower, so that layer is at best metastable."], "doubts": ["Some of these results are doubtful; see the notes after them."], "notes_on_the_results": {"doubts": ["With 3, 6, 9, 12, 15, 18, 21, 24, 25 in the cell, atoms of the slab move by up to 1.7 Å, which the listed structures don't show. So those energies include a lifting of atoms or a rebuilding of the face, which wasn't searched for itself. They can lie several eV a cell above the lowest, so no further copy's energy is listed between such a row and the next."]}, "run_times": ["a search for a fragment's layers with the learned potential PET-MAD (102 atoms): 2,227 s on 16 vCPUs (AMD EPYC).", "anneals by molecular dynamics, and relaxations with a learned potential, and not DFT, 10 runs (73 to 97 atoms): 92 to 132 s each on one shared H100.", "relaxations with a learned potential, and not DFT, 10 runs (73 to 97 atoms): 1 to 4 s each on one shared H100.", "rev-vdW-DF2 relaxation of a slab in our DFT code, 39 runs (72 to 97 atoms): 25 to 509 s each on 16 vCPUs (AMD EPYC, Intel Xeon).", "rev-vdW-DF2 single point on a slab in our DFT code, with a search for lower electronic states, 12 runs (72 to 97 atoms): 15 to 380 s each on 16 vCPUs (AMD EPYC).", "r²SCAN+rVV10 single point on a slab in our DFT code, with a search for lower electronic states, 11 runs (72 to 97 atoms): 68 to 182 s each on 16 vCPUs (AMD EPYC).", "optB88-vdW single point on a slab in our DFT code, with a search for lower electronic states, 11 runs (72 to 97 atoms): 23 to 68 s each on 16 vCPUs (AMD EPYC).", "RPBE single point on a slab in our DFT code, with a search for lower electronic states, 11 runs (72 to 97 atoms): 31 to 55 s each on 16 vCPUs (AMD EPYC).", "rev-vdW-DF2 force constants of an adsorbate by finite differences in our DFT code, 10 runs (73 to 97 atoms): 76 to 140 s each on 16 vCPUs (AMD EPYC)."]}